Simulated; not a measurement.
{"formula": "Na3SbS4", "space_group": "P-42_1c", "property": "the optical frequencies, with the atoms that move in each", "method": {"name": "lattice dynamics at Γ, starting from the crystal as relaxed in vdW-DF2", "program": "VASP 6.6.1", "run_in": "vdW-DF2", "as_run": ["VASP calculated the vibrations at Γ from displacements in vdW-DF2, for the relaxed crystal."], "in_general": "The harmonic frequencies at the zone centre of the primitive cell are calculated in the ground state's own method and magnetic order, for a metal or an insulator. They leave out the longitudinal shift, anharmonicity and the rest of the zone, so they can't show that a crystal is stable. Against 15 or more crystals' measurements, r²SCAN's and HSE06's highest frequency was typically 2 or 3% off, more if soft. Our DFT code gives the force constants, or VASP the forces on displaced atoms, from which our own scripts take them. The scripts impose the crystal's symmetry and the acoustic sum rule, and find the modes."}, "notes": ["VASP calculated the vibrations at Γ from displacements in vdW-DF2, for the relaxed crystal."], "caution": "Some of these results are doubtful; see the notes after them.", "structure": {"cell": {"a": 7.283, "c": 7.551}, "sites": [["Na", "2a", 0, 0, 0], ["Na", "4d", 0, 0.5, 0.0943], ["Sb", "2b", 0, 0, 0.5], ["S", "8e", 0.1715, 0.2126, 0.32]], "relaxed_in": "vdW-DF2", "starting_structure": "a measured one from the Crystallography Open Database"}, "values": {"lowest_optical_vibration_at_Γ_in_cm⁻¹": 11, "highest_vibration_at_Γ_without_the_longitudinal_shift_in_cm⁻¹": 345}, "notes_on_the_results": {"notes": ["Optical vibrations at Γ in cm⁻¹, each with the element that has the largest share of its kinetic energy: 11 (×2, 50% S), 36 (×2, 83% Na), 52 (82% Na), 58 (×2, 50% S), 63 (99% Na), 70 (55% Sb), 71 (×2, 41% S), 94 (×2, 64% S), 101 (99% S), 113 (70% Na), 114 (86% Na), 117 (54% Na), 117 (×2, 77% Na), 121 (69% S), 127 (72% Na), 131 (×2, 85% Na), 136 (99% S), 143 (63% S), 149 (×2, 51% Na), 160 (75% S), 166 (×2, 82% Na), 168 (85% S), 175 (83% S), 184 (×2, 56% S), 187 (94% S), 200 (×2, 69% S), 316 (100% S), 320 (100% S), 334 (78% S), 335 (×2, 78% S), 344 (73% S), 345 (×2, 72% S). In a polar crystal these are the transverse frequencies.", "The lowest frequency is too near zero to tell whether the crystal would distort, since for such a vibration a real one under 20 cm⁻¹ can't be told from an imaginary one.", "Each element's frequency in cm⁻¹, if one of its atoms moved in every primitive cell, all in step, with the other atoms held, as a root mean square over sites and directions: Na 119, Sb 186 and S 207. The root mean square of all the frequencies at Γ, with the three acoustic ones as zero, is 176 cm⁻¹."], "on_the_method": {"caveats": ["The lowest frequency is too near zero to tell whether the crystal would distort, since for such a vibration a real one under 20 cm⁻¹ can't be told from an imaginary one."]}}, "run_times": {"this_calculation": ["VASP, vdW-DF2 forces in one displaced cell for Γ phonons, 13 runs (16 atoms, 36 k-points): 91 s to 3.0 min each on 16 vCPUs, summing to 31 min."]}}